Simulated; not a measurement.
{"material": "Pd(111) on Pb-ended PbTiO₃(100) (tetragonal perovskite structure)", "family": "metal films on oxides and halides", "design": {"metal": "Pd(111)", "substrate": "PbTiO3(100):Pb"}, "interface": "Pd(111) on Pb-ended PbTiO₃(100) (tetragonal perovskite structure)", "metal_structure": "fcc", "model": "A clean film on a clean face, at 0 K. It is strained to a common cell with at least six of its atoms to a layer, and never to a smaller one or a multiple of that, even where the two lattices match, so it usually meets the face at many different sites. The work of adhesion is the work to part them, or twice the metal's surface energy if that is less. The contact angle follows from it by the Young–Dupré equation.", "method": "r²SCAN+rVV10 with PAW at 450 eV, in the DFT code. The learned potential PET-MAD searched for the face's reconstruction and the film's placing, and DFT relaxed the lowest that it found, with the ceramic's lower half held and the film's outer layers rigid. There is no dipole correction. Each material's crystal and surface energy, and an insulator's band edges, were calculated once beforehand, and aren't among this design's timed runs.", "check_against_measurements": {"summary": "The work of adhesion was compared with published wetting, mostly read at second hand (Harding 1970, Ogino 1973, Li 1992, Gladkikh 2015, and others). Nearly all is of liquid drops, whose works were divided by 0.78, the median ratio of the liquids' measured tensions to the calculated surface energies. On 46 pairs, changes were 0.73 J/m² off, against 0.84 for predicting none, but changes of substrate alone were no better than predicting none, and Fe, Co and Ni on silica came out about 1 J/m² too low. So the least change is supported only for a change of metal. A single contact angle, fitted to all pairs, does better, at 0.60. Pairs that reacted in the laboratory were left out, though some are allowed here, such as Ti on MgO. The angle was not scored, and the height and the barrier are unchecked. Three pairs that were found later, on Y₂O₃ and BaTiO₃, were missed by 0.4 to 0.6 J/m², and leave those figures nearly as they are. Only 16 of the listed crystals were compared, so the rest are unchecked, as are films of Sb, Bi and compounds.", "properties": {"work of adhesion": {"bar": "missed, with an error in a change of 0.73 J/m² where at most 0.45 was allowed, and 73% of signs right where 80% were needed", "least_change_taken_as_resolved": "0.8 J/m²"}}, "failed": {"a work of adhesion's change between two substrates": "an error in a change of 0.68 J/m², against a bar of 0.45 and 0.60 for predicting no change"}}, "warnings": ["This face's ending names its highest atoms, or an ionic crystal's highest cation, which needn't make up its whole outer plane.", "There is no Hubbard U, and no spin unless the metal is a magnet, so electrons that pass to the oxide's cations are poorly described.", "There is no spin–orbit coupling, which weakens the bonds of metallic bismuth, and lowers the conduction edge of a compound of lead or bismuth."], "work_of_adhesion_J_per_m2": 1.12, "work_to_part_J_per_m2": 1.12, "work_to_part_before_sides_relax_J_per_m2": 1.24, "work_to_part_by_PET_MAD_J_per_m2": 0.72, "given_back_as_sides_relax_J_per_m2": {"film": 0.06, "ceramic": 0.06}, "contact_angle_degrees": 114, "metal_surface_energy_J_per_m2": 1.89, "ceramic_surface_energy_mean_of_both_faces_J_per_m2": 1.07, "first_layer_above_highest_ceramic_atom_angstrom": 2.4, "first_layer_to_nearest_ceramic_atom": {"Pd–Ti": {"least_angstrom": 4.15, "mean_angstrom": 4.61, "film_atoms": 10, "film_atoms_near_the_least": 4, "near_means_within_angstrom": 0.35}, "Pd–O": {"least_angstrom": 2.29, "mean_angstrom": 2.94, "film_atoms": 10, "film_atoms_near_the_least": 3, "near_means_within_angstrom": 0.35}, "Pd–Pb": {"least_angstrom": 2.69, "mean_angstrom": 2.99, "film_atoms": 10, "film_atoms_near_the_least": 7, "near_means_within_angstrom": 0.35}}, "in_the_top_angstrom_of_a_cell_of_the_bare_face": "1 Pb and 1 O", "area_angstrom2": 65.3, "film_principal_strains": [0.0449, -0.0467], "angle_as_laid_between_film_shortest_in_plane_bond_and_face_shortest_repeat_degrees": 8.8, "k_mesh": [5, 2, 1], "electron_barrier_with_HSE06_edges_eV": 1.9, "ceramic_HSE06_gap_on_its_mesh_eV": 2.93, "barrier_range_over_the_middle_atoms_eV": 0.17, "barrier_definition": "The bulk's HSE06 conduction edge, lined up on the electrostatic potential at the slab's middle atoms, less the slab's r²SCAN+rVV10 Fermi level. The range is the span of those atoms' line-ups. That span is between single sites of a thin, relaxed slab, and isn't the mean's error. In 173 test designs the innermost atoms alone moved the mean by at most about 0.25 eV.", "bulk_HSE06_and_r2SCAN_edges_seconds_on_16_CPUs": 9, "crystals": ["PbTiO₃ is indexed in P4mm, with a = 3.874 Å, c = 4.215 Å, as DFT relaxed it. It started from the Crystallography Open Database's entry 2107521, which PET-MAD relaxed first."], "structure_relaxed_by_PET_MAD": {"cell_angstrom": [[3.874, 4.215, 0.0], [-7.749, 8.43, 0.0], [0.0, 0.0, 30.011]], "elements": ["Ti", "Ti", "Ti", "Ti", "O", "O", "O", "O", "O", "O", "O", "O", "Pb", "Pb", "Pb", "Pb", "O", "O", "O", "O", "Ti", "Ti", "Ti", "Ti", "O", "O", "O", "O", "O", "O", "O", "O", "Pb", "Pb", "Pb", "Pb", "O", "O", "O", "O", "Ti", "Ti", "Ti", "Ti", "O", "O", "O", "O", "O", "O", "O", "O", "Pb", "Pb", "Pb", "Pb", "O", "O", "O", "O", "Pd", "Pd", "Pd", "Pd", "Pd", "Pd", "Pd", "Pd", "Pd", "Pd", "Pd", "Pd", "Pd", "Pd", "Pd", "Pd", "Pd", "Pd", "Pd", "Pd", "Pd", "Pd", "Pd", "Pd", "Pd", "Pd", "Pd", "Pd", "Pd", "Pd", "Pd", "Pd", "Pd", "Pd", "Pd", "Pd", "Pd", "Pd", "Pd", "Pd"], "positions_angstrom": [[-1.937, 6.157, 5.698], [-1.937, 10.372, 5.698], [-5.812, 10.372, 5.698], [1.937, 6.157, 5.698], [-1.938, 7.908, 5.649], [-5.812, 7.908, 5.649], [1.937, 3.693, 5.649], [-1.938, 3.693, 5.649], [-3.875, 5.837, 5.5], [-3.875, 10.052, 5.5], [-0.0, 1.622, 5.5], [-0.0, 5.837, 5.5], [-0.0, 8.373, 7.38], [-3.874, 8.373, 7.38], [-3.874, 12.588, 7.38], [-0.0, 4.158, 7.38], [-1.938, 5.849, 7.504], [-1.938, 10.064, 7.504], [-5.812, 10.064, 7.504], [1.937, 5.849, 7.504], [-1.937, 6.181, 9.474], [-1.937, 10.396, 9.474], [-5.812, 10.396, 9.474], [1.937, 6.181, 9.474], [-1.937, 7.945, 9.474], [-5.812, 7.945, 9.474], [1.937, 3.73, 9.474], [-1.937, 3.73, 9.474], [-3.874, 5.821, 9.474], [-3.874, 10.036, 9.474], [0.0, 1.606, 9.474], [-0.0, 5.821, 9.474], [-3.876, 4.262, 11.393], [-3.892, 8.452, 11.376], [0.003, 0.036, 11.412], [0.015, 4.265, 11.411], [-1.932, 5.837, 11.373], [-1.939, 10.048, 11.37], [-5.832, 10.044, 11.389], [1.945, 5.843, 11.391], [-1.918, 6.238, 13.381], [-1.972, 10.388, 13.392], [-5.817, 10.383, 13.429], [1.943, 6.27, 13.396], [-1.902, 8.007, 13.275], [-5.888, 7.956, 13.37], [1.959, 3.724, 13.42], [-1.92, 3.836, 13.382], [-3.866, 5.898, 13.338], [-3.899, 10.001, 13.301], [-0.006, 1.641, 13.362], [0.012, 5.875, 13.308], [-3.871, 4.362, 15.229], [-3.892, 8.406, 15.194], [-0.08, 0.1, 15.261], [0.02, 4.4, 15.308], [-1.897, 6.018, 15.294], [-1.982, 9.954, 15.23], [-5.77, 9.975, 15.318], [1.903, 5.871, 15.239], [1.956, 10.927, 17.46], [0.026, 8.878, 17.9], [-2.646, 9.322, 17.65], [-0.75, 11.417, 17.723], [-3.45, 11.823, 17.833], [-6.174, 12.267, 17.81], [-1.554, 13.99, 17.522], [-4.249, 14.373, 17.763], [0.809, 6.348, 17.7], [2.707, 8.439, 17.853], [3.254, 10.001, 19.991], [1.283, 7.864, 20.077], [-1.464, 8.263, 19.995], [0.555, 10.432, 20.007], [-2.16, 10.814, 20.024], [-4.897, 11.235, 20.026], [-0.25, 12.959, 19.923], [-2.924, 13.366, 19.999], [-5.656, 13.77, 20.038], [-3.737, 15.883, 20.062], [0.633, 4.746, 22.264], [2.57, 6.853, 22.264], [-0.142, 7.275, 22.264], [1.796, 9.382, 22.264], [-0.916, 9.804, 22.264], [-3.628, 10.225, 22.264], [1.021, 11.911, 22.264], [-1.691, 12.333, 22.264], [-4.403, 12.754, 22.264], [-2.466, 14.862, 22.264], [2.183, 10.928, 24.511], [0.246, 8.82, 24.511], [-2.466, 9.242, 24.511], [-0.529, 11.349, 24.511], [-3.241, 11.771, 24.511], [-5.953, 12.192, 24.511], [-1.304, 13.878, 24.511], [-4.016, 14.3, 24.511], [1.021, 6.291, 24.511], [2.958, 8.399, 24.511]]}, "structure_relaxed_by_DFT": {"cell_angstrom": [[3.874, 4.215, 0.0], [-7.749, 8.43, 0.0], [0.0, 0.0, 30.011]], "elements": ["Ti", "Ti", "Ti", "Ti", "O", "O", "O", "O", "O", "O", "O", "O", "Pb", "Pb", "Pb", "Pb", "O", "O", "O", "O", "Ti", "Ti", "Ti", "Ti", "O", "O", "O", "O", "O", "O", "O", "O", "Pb", "Pb", "Pb", "Pb", "O", "O", "O", "O", "Ti", "Ti", "Ti", "Ti", "O", "O", "O", "O", "O", "O", "O", "O", "Pb", "Pb", "Pb", "Pb", "O", "O", "O", "O", "Pd", "Pd", "Pd", "Pd", "Pd", "Pd", "Pd", "Pd", "Pd", "Pd", "Pd", "Pd", "Pd", "Pd", "Pd", "Pd", "Pd", "Pd", "Pd", "Pd", "Pd", "Pd", "Pd", "Pd", "Pd", "Pd", "Pd", "Pd", "Pd", "Pd", "Pd", "Pd", "Pd", "Pd", "Pd", "Pd", "Pd", "Pd", "Pd", "Pd"], "positions_angstrom": [[-1.937, 6.157, 5.698], [-1.937, 10.372, 5.698], [-5.812, 10.372, 5.698], [1.937, 6.157, 5.698], [-1.938, 7.908, 5.649], [-5.812, 7.908, 5.649], [1.937, 3.693, 5.649], [-1.938, 3.693, 5.649], [-3.875, 5.837, 5.5], [-3.875, 10.052, 5.5], [-0.0, 1.622, 5.5], [-0.0, 5.837, 5.5], [0.0, 8.373, 7.38], [-3.874, 8.373, 7.38], [-3.874, 12.588, 7.38], [0.0, 4.158, 7.38], [-1.938, 5.849, 7.504], [-1.938, 10.064, 7.504], [-5.812, 10.064, 7.504], [1.937, 5.849, 7.504], [-1.937, 6.181, 9.474], [-1.937, 10.396, 9.474], [-5.812, 10.396, 9.474], [1.937, 6.181, 9.474], [-1.937, 7.945, 9.474], [-5.812, 7.945, 9.474], [1.937, 3.73, 9.474], [-1.937, 3.73, 9.474], [-3.874, 5.821, 9.474], [-3.874, 10.036, 9.474], [0.0, 1.606, 9.474], [0.0, 5.821, 9.474], [-3.88, 4.256, 11.35], [-3.889, 8.45, 11.34], [-0.001, 0.032, 11.366], [0.006, 4.253, 11.359], [-1.936, 5.826, 11.379], [-1.943, 10.041, 11.381], [-5.829, 10.038, 11.398], [1.942, 5.829, 11.393], [-1.927, 6.213, 13.362], [-1.977, 10.38, 13.37], [-5.816, 10.374, 13.402], [1.929, 6.24, 13.364], [-1.893, 7.987, 13.308], [-5.89, 7.95, 13.382], [1.968, 3.721, 13.416], [-1.958, 3.806, 13.385], [-3.875, 5.887, 13.33], [-3.897, 9.989, 13.306], [-0.014, 1.643, 13.359], [0.001, 5.834, 13.3], [-3.882, 4.35, 15.16], [-3.899, 8.42, 15.162], [-0.077, 0.118, 15.206], [0.011, 4.383, 15.242], [-1.912, 5.947, 15.263], [-1.972, 9.942, 15.214], [-5.778, 9.961, 15.284], [1.879, 5.834, 15.213], [1.931, 10.962, 17.473], [0.004, 8.895, 17.828], [-2.681, 9.343, 17.629], [-0.784, 11.424, 17.685], [-3.497, 11.839, 17.761], [-6.217, 12.278, 17.741], [-1.587, 13.994, 17.541], [-4.28, 14.38, 17.723], [0.787, 6.37, 17.647], [2.692, 8.451, 17.776], [3.262, 9.992, 19.929], [1.3, 7.854, 19.997], [-1.452, 8.256, 19.932], [0.564, 10.42, 19.947], [-2.16, 10.807, 19.964], [-4.896, 11.229, 19.957], [-0.242, 12.947, 19.876], [-2.921, 13.358, 19.939], [-5.659, 13.764, 19.975], [-3.73, 15.875, 19.986], [0.672, 4.73, 22.186], [2.609, 6.838, 22.186], [-0.103, 7.26, 22.186], [1.834, 9.367, 22.186], [-0.878, 9.788, 22.186], [-3.59, 10.21, 22.186], [1.059, 11.896, 22.186], [-1.653, 12.318, 22.186], [-4.365, 12.739, 22.186], [-2.428, 14.846, 22.186], [2.222, 10.912, 24.433], [0.284, 8.805, 24.433], [-2.428, 9.226, 24.433], [-0.49, 11.334, 24.433], [-3.202, 11.756, 24.433], [-5.914, 12.177, 24.433], [-1.265, 13.863, 24.433], [-3.977, 14.284, 24.433], [1.059, 6.276, 24.433], [2.997, 8.384, 24.433]]}, "run_times": ["search of a film's placings with PET-MAD (100 atoms): 67 s on 16 vCPUs (AMD EPYC).", "r²SCAN+rVV10 relaxation of a slab, 5 runs (40 to 100 atoms): 29 to 237 s each on 16 vCPUs (AMD EPYC, Intel Xeon).", "r²SCAN+rVV10 levels of a slab (100 atoms): 59 s on 16 vCPUs (AMD EPYC)."]}